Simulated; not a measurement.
{"formula": "YIrP", "space_group": "P2_13", "property": "relaxed structure and formation energy", "method": {"name": "r²SCAN", "program": "our DFT code", "known_error": "On compounds other than oxides and halides in our tests, it missed measured formation enthalpies by 0.06 eV per atom and volumes by 1.6% on average. Its competing phases and elements may have used any of our builds. Put on one zero, their energies agreed within 0.13 meV per atom in nine of ten, but about one magnetic run in fifty ended in another state."}, "notes": ["A learned potential took the relaxation's first steps, and DFT finished it. No distortion of lower symmetry was looked for, except any that an order of spins or orbitals brings, so the crystal may be unstable against one.", "The values with spin–orbit coupling rest on a further run, with no atom moved. All the others leave it out. In our tests on six compounds, our DFT code and VASP differed by 0.01 eV per atom on average in the coupling's effect on the formation energy.", "The hull is built from a list of measured and predicted phases of these elements, in the same method. Most of those were relaxed by a learned potential and then loosely by DFT, which in a few left the potential's cell as it was.", "In our tests the cohesive energies of 22 transition metals missed by 0.4 eV per atom on average, and a compound carries its elements' errors in proportion.", "The states at the Fermi level are averaged over about 0.1 eV.", "The formation energy is relative to hcp Y (ferromagnetic in r²SCAN, unlike the real metal; the moments lower that metal by about 40 meV per Y atom), fcc Ir and black P (measured enthalpies usually start from red P or else from white P, which lies higher)."], "structure": {"cell": {"a": 6.118}, "sites": [["Y", "4a", 0.0856, 0.0856, 0.0856], ["Ir", "4a", 0.4275, 0.4275, 0.4275], ["P", "4a", 0.8148, 0.8148, 0.8148]], "relaxed_in": "r²SCAN", "before_relaxation": {"source": "a calculated one from the Alexandria database", "space_group": "P2_13", "cell": {"a": 6.149}, "sites": [["Y", "4a", 0.0846, 0.0846, 0.0846], ["Ir", "4a", 0.4274, 0.4274, 0.4274], ["P", "4a", 0.8131, 0.8131, 0.8131]]}}, "values": {"formation_energy_eV_per_atom": -1.36, "energy_above_hull_meV_per_atom": 0, "cohesive_energy_eV_per_atom": 6.24, "band_gap_eV": 0.0, "states_at_fermi_level_per_eV_per_atom": 0.18, "unenhanced_sommerfeld_coefficient_mJ_per_K2_per_mol_of_atoms": 0.42, "density_g_per_cm3": 9.05, "volume_Å3_per_atom": 19.08, "magnetic_order": "none", "formation_energy_with_spin_orbit_eV_per_atom": -1.346, "band_gap_with_spin_orbit_eV": 0.0, "states_at_fermi_level_with_spin_orbit_per_eV_per_atom": 0.21, "dimensions_of_bonding": 3, "is_polar": false, "nearest_neighbours_Å": {"Ir–P": 2.27, "Y–P": 2.87}, "neighbours": {"Y": "4 P (1 at 2.87 and 3 at 2.89 Å) and 7 Ir (3 at 3.13, 3 at 3.29 and 1 at 3.62 Å)", "Ir": "3 P at 2.27 Å and 7 Y (3 at 3.13, 3 at 3.29 and 1 at 3.62 Å)", "P": "3 Ir at 2.27 Å and 4 Y (1 at 2.87 and 3 at 2.89 Å)"}, "shortest_distances_of_other_pairs_Å": {"Y–Y": 3.81, "Ir–Ir": 3.85}, "lowest_mixture_of_other_formulas": [{"formula": "YIr2P", "space_group": "I4_1/amd", "share_of_atoms": 0.667, "formation_energy_eV_per_atom": -1.098, "structure_is_by_analogy": true}, {"formula": "YP", "space_group": "Fm-3m", "share_of_atoms": 0.333, "formation_energy_eV_per_atom": -1.872, "structure_is_from": "the Materials Project"}], "energy_above_that_mixture_meV_per_atom": -4}, "notes_on_the_results": {"notes": ["Through its 4 P, Y shares edges with 3 Ir, and corners with 12 Y (Y–P–Y 83 to 130°) and 6 Ir. Through its 3 P, Ir shares edges with 3 Y, and corners with 6 Y and 6 Ir (Ir–P–Ir 116°).", "Another structure of this formula, one built by analogy with a form of CeIrP, in space group I4_1md, lies 16 meV per atom above the crystal.", "The relaxed crystal is itself among the listed phases, one from Alexandria.", "No lower state came from starting with parallel spins.", "It has no gap, as the valence and conduction bands overlap, by at least 0.26 eV.", "With spin–orbit coupling it has no gap, as the valence and conduction bands overlap by at least 0.14 eV. Without it there is none, as they overlap by at least 0.26 eV. The two overlaps come from different k-points, so a change in them needn't all be the coupling's."]}, "run_times": {"relaxation_and_ground_state": ["The learned potential PET-MAD, first guess at the structure, which DFT may not use (12 atoms): 12 s on 4 vCPUs (AMD EPYC).", "Our DFT code, r²SCAN single point, 5 runs (12 atoms): from 8 s (128 k-points, light settings) to 18 s (432 k-points) on 4 vCPUs (AMD EPYC), summing to 68 s.", "Our DFT code, r²SCAN relaxation (12 atoms, 250 k-points, 5 steps): 14 s on 16 vCPUs (AMD EPYC).", "Our DFT code, r²SCAN single point with band energies, 2 runs (12 atoms, 250 k-points): 11 s (bands at 69 k-points) and 20 s (bands at 195 k-points) on 16 vCPUs (AMD EPYC).", "Our DFT code, r²SCAN single point with band energies (12 atoms, 250 k-points, bands at 4 k-points): 15 s on 4 vCPUs (AMD EPYC).", "Our DFT code, r²SCAN single point with density of states (12 atoms, 5×5×5 k-mesh, 10×10×10 k-mesh for the density of states): 23 s on 4 vCPUs (AMD EPYC).", "Our DFT code, r²SCAN+SOC single point with density of states (12 atoms, 5×5×5 k-mesh, 10×10×10 k-mesh for the density of states): 78 s on 16 vCPUs (AMD EPYC).", "Our DFT code, r²SCAN+SOC single point with band energies (12 atoms, 5×5×5 k-mesh, bands at 9 k-points): 14 s on 16 vCPUs (AMD EPYC).", "Together these used 44 vCPU-minutes."]}}